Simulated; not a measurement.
{"formula": "Y6MgAl5", "space_group": "Cmmm", "property": "orbital make-up of the electronic states", "method": {"name": "r²SCAN, with Löwdin's projections of the states", "program": "our DFT code", "known_error": "In our tests on 61 crystals, our DFT code and VASP agreed within 0.05 eV on a centre and 1 point on a share nine times in ten, but another choice of orbitals often changes a share by 10 to 60% of itself, and typically moves a centre by 0.1 eV, or by 0.3 for an early metal's d and 0.7 for a metal's p."}, "notes": ["Our DFT code projects the states on free atoms' orbitals, made orthogonal by Löwdin's method, and our own script averages over energy, so counts and shares are approximate.", "A shell's centre is the mean energy of the middle 80% of its filled states, over all its element's atoms, and its marks are the means around their 10% and 90% points. Its count includes its share of the bonds, so a formally empty shell has one too.", "Energies are from the Fermi level, and states are counted down to −17 eV. A shell may have gaps between its marks, so its centre is a mean and needn't be a level. Weight in a distant band can pull a mark far out, and the centre too.", "Densities of states are of both spins, and are converged to about 5%, except beside narrow peaks and in dips. Those at the Fermi level are averaged over about 0.1 eV, so beside a steep edge they take in its tail.", "The rest of the states lies in shells that aren't named, such as most elements' outer s, or in no orbital, as between the atoms. Most metals' empty p shells aren't projected on, so their neighbours' counts and shares take in part of that weight.", "The d shell of Y is wide enough to take in part of the neighbours' states, so its weight in the filled states and at the Fermi level can be too high."], "values": {"filled_shells": {"Y 4d": {"electrons_per_atom": 2.3, "centre_eV": -1.89, "lower_mark_eV": -4.8, "upper_mark_eV": -0.4}, "Al 3p": {"electrons_per_atom": 2.3, "centre_eV": -2.05, "lower_mark_eV": -4.6, "upper_mark_eV": -0.7}}, "states_at_the_fermi_level_per_eV_per_atom": 0.36, "mean_states_per_eV_per_atom_in_ranges_from_the_fermi_level": {"−1.5 to 0 eV": 0.6, "−0.3 to 0 eV": 0.41, "0 to 0.3 eV": 0.35, "0 to 1.5 eV": 0.85}, "shares_at_the_fermi_level_percent": {"Y 4d": 73, "Al 3p": 16, "the rest": 12}, "states_at_the_fermi_level_per_eV_per_atom_of_its_element": {"Y 4d": 0.53, "Al 3p": 0.14}}, "structure": {"cell": {"a": 5.131, "b": 15.435, "c": 7.237}, "sites": [["Y", "4k", 0, 0, 0.2568], ["Y", "8n", 0, 0.3301, 0.2507], ["Mg", "2b", 0.5, 0, 0], ["Al", "2c", 0.5, 0, 0.5], ["Al", "4i", 0, 0.1599, 0], ["Al", "4j", 0, 0.1654, 0.5]], "relaxed_in": "r²SCAN", "starting_structure": "a calculated one from the Alexandria database"}, "ground_state": {"method": "r²SCAN", "program": "our DFT code", "energy_above_hull_meV_per_atom": 17, "magnetic_order": "none"}, "notes_on_the_results": {"notes": ["Within 1.5 eV of the Fermi level the density of states, per eV and atom and averaged over about 0.1 eV, is highest (1.33) at +1.25 eV. Within 1.5 eV of the Fermi level it is lowest (0.33) at +0.25 eV."]}, "run_times": {"this_property": ["Our DFT code, r²SCAN single point with density of states (12 atoms, 245 k-points, 1,764-point k-mesh for the density of states): 41 s on 16 vCPUs (AMD EPYC)."]}}